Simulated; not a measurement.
{"material": "Pd₅In₃ on CdZnTe₂(110)", "family": "metallic compounds on III–V and II–VI semiconductors", "design": {"semiconductor": "CdZnTe2", "face": "(110)", "contact": "Pd5In3"}, "name": "Pd₅In₃ on CdZnTe₂(110)", "semiconductor": "CdZnTe2", "semiconductor_face": "(110)", "contact": "Pd5In3", "contact_structure": "relaxed from COD 1539292", "contact_space_group": "Pbam", "spin": "none, so any magnetic order is left out", "terminating_element": null, "segregated_element": null, "method": "Periodic cells of alternating semiconductor and contact, each with two interfaces and its own orientation of the contact, which takes the strain. The learned potential PET-MAD chose each cell's endings and arrangement. Our DFT code then relaxed all but the semiconductor's middle in r²SCAN (PAW, 480 eV). A barrier joins r²SCAN's Fermi level to the bulk's HSE06 band edges through the electrostatic potential in that middle, with spin–orbit coupling in the valence edge. It and the interface energy are means of the cell's two interfaces. The interface energy is against the bulk semiconductor and the strained contact, whose strain energy is the learned potential's, at the chemical potentials given, which are in the middle of any range that is left free, and against the pure element for any added atoms. That with no reservoir has each cell at the potentials that favour it least, of those that the two crystals allow with the difference between the two mixed elements held as given. A relaxation has settled once its forces are under 0.12 eV/Å and the next step promises under 0.03 eV, or once they are under 0.35 eV/Å and two steps have gained under 0.03 eV.", "check_against_measurements": {"summary": "This method failed its comparison with measurements on such contacts. Against 47 published barriers of cleanly laid contacts on III–V crystals, nearly all pure metals and two on an antimony-covered face, it was 0.30 eV off (root mean square), and 0.19 eV too low on average. The difference between two contacts on one crystal was 0.22 eV off, which is worse than the 0.17 eV of predicting none, though the difference between two semiconductors under one metal did beat that. These compounds, the ordered alloys and interface energies are unchecked. So these values are this method's, and aren't known to be a real contact's.", "properties": {}}, "notes": ["with one cell, the barrier is that of the arrangement found, and another search could give a different one", "every interface is clean and at 0 K; the search lets the outer 3 to 4 Å of each crystal mix, which for a reactive metal can take up most or all of the contact, as that may be only 11 Å thick", "the search is short and can miss the lowest arrangement, and the barriers have no image lowering or band bending", "the k-mesh is shifted to leave out the zone's centre, so states at a band's very edge aren't sampled; a negative barrier means that the Fermi level lies in the band, and its size is rough", "VASP supplied the band edges' small steps from the k-mesh to the true extrema, and the spin–orbit shift", "the two mixed elements' chemical potentials differ as the energies of formation of CdTe and ZnTe do, or as nearly as the contact allows", "CdZnTe₂ is an ordered crystal, which stands for the alloy with equal parts", "a parent compound's calculated gap is 0.2 to 0.4 eV too narrow, so this crystal's is probably narrower than the real alloy's", "the comparison with measurements above has no II–VI crystal; in a separate one, electron barriers on ZnS, ZnTe and CdTe were nearly 0.4 eV too low"], "electron_barrier_eV": 0.55, "hole_barrier_eV": 0.93, "hse06_band_gap_eV": 1.48, "interface_energy_J_per_m2": 0.63, "interface_energy_with_no_reservoir_J_per_m2": 0.79, "values_are": "means over the cells", "cells_without_a_result": 0, "barrier_standard_error_eV": 0.14, "barrier_standard_error_is": "from the 0.14 eV by which such a contact's cells usually scatter", "chemical_potentials_against_the_elements_eV": {"Cd": -0.56, "Zn": -0.56, "Te": -0.56, "Pd": -0.47, "In": -0.78}, "cells": [{"contact_face": "(110)", "contact_strains_percent": [5.3, 2.1], "area_angstrom2": 114.0, "formula": "Cd28In30Pd55Te52Zn24", "electron_barrier_eV": 0.55, "hole_barrier_eV": 0.93, "interface_energy_J_per_m2": 0.63, "rough_electron_barriers_at_the_semiconductors_upper_and_lower_faces_from_the_field_in_its_middle_eV": [0.48, 0.61], "k_mesh": [4, 2, 1], "largest_force_eV_per_angstrom": 0.046, "relaxation_settled": true, "thickest_mixed_layer_angstrom": 0.4, "contact_atoms": 85, "contact_atoms_over_3.6_angstrom_from_the_semiconductors": 49, "structure_from_the_learned_potential": {"lattice_angstrom": [[8.936, 0.0, 0.0], [0.0, 12.753, 0.0], [2.5, 4.295, 41.643]], "species": ["In", "In", "Pd", "Pd", "Pd", "Pd", "Pd", "Pd", "Pd", "Pd", "In", "In", "In", "In", "Pd", "Pd", "Pd", "Pd", "In", "In", "Pd", "Pd", "Cd", "Cd", "Cd", "Cd", "Te", "Te", "Te", "Te", "Te", "Te", "Zn", "Zn", "Te", "Te", "Zn", "Zn", "Cd", "Cd", "Te", "Te", "Cd", "Cd", "Te", "Te", "Zn", "Te", "Zn", "Te", "Zn", "Te", "Zn", "Te", "Te", "Cd", "Te", "Cd", "Te", "Cd", "Te", "Cd", "Zn", "Te", "Zn", "Te", "Zn", "Te", "Zn", "Te", "Te", "Cd", "Te", "Cd", "Te", "Cd", "Te", "Cd", "Zn", "Te", "Zn", "Te", "Zn", "Te", "Zn", "Te", "Te", "Cd", "Te", "Cd", "Te", "Cd", "Te", "Cd", "Zn", "Te", "Zn", "Te", "Zn", "Te", "Zn", "Te", "Te", "Cd", "Te", "Cd", "Te", "Cd", "Te", "Cd", "Zn", "Zn", "Zn", "Zn", "Te", "Te", "Te", "Te", "Te", "Te", "Te", "Te", "Cd", "Cd", "Pd", "Cd", "Cd", "Pd", "Pd", "Pd", "Pd", "In", "Pd", "In", "Pd", "Pd", "Pd", "In", "In", "Pd", "Pd", "Pd", "Pd", "In", "In", "Pd", "Pd", "Pd", "Pd", "In", "In", "In", "In", "Pd", "Pd", "Pd", "Pd", "In", "In", "Pd", "Pd", "Pd", "Pd", "In", "In", "Pd", "Pd", "Pd", "Pd", "In", "In", "Pd", "Pd", "Pd", "Pd", "In", "In", "Pd", "Pd", "Pd", "Pd", "In", "In", "In", "In", "Pd", "Pd", "Pd", "Pd"], "cartesian_positions_angstrom": [[0.0, 8.699, -19.005], [4.468, 8.702, -19.001], [0.006, 5.714, -18.51], [4.468, 5.716, -18.511], [2.23, 10.55, -18.242], [6.693, 10.55, -18.244], [2.231, 1.455, -17.63], [6.698, 1.454, -17.63], [2.231, 7.716, -17.436], [6.699, 7.719, -17.433], [4.463, 12.347, -17.437], [-0.005, 12.348, -17.436], [-0.001, 3.181, -17.43], [4.467, 3.183, -17.431], [-0.01, 9.58, -16.506], [4.458, 9.578, -16.501], [6.704, 4.482, -16.319], [2.236, 4.486, -16.32], [4.463, 6.862, -16.102], [-0.004, 6.863, -16.102], [6.697, 11.946, -15.81], [2.229, 11.946, -15.81], [6.694, 9.171, -14.975], [2.223, 9.17, -14.978], [6.7, 1.97, -15.028], [2.233, 1.972, -15.028], [-0.006, 4.607, -14.401], [4.461, 4.606, -14.399], [4.463, 11.413, -14.325], [-0.005, 11.413, -14.325], [6.696, 7.813, -12.457], [2.228, 7.814, -12.458], [-0.005, 6.331, -12.295], [4.462, 6.331, -12.295], [6.697, 1.482, -12.238], [2.23, 1.483, -12.239], [-0.003, 0.041, -12.026], [4.464, 0.04, -12.026], [6.703, 9.493, -10.156], [2.235, 9.493, -10.157], [4.465, 4.957, -10.023], [-0.003, 4.957, -10.023], [6.7, 3.257, -10.041], [2.233, 3.257, -10.042], [-0.0, 11.214, -9.951], [4.467, 11.214, -9.951], [-0.003, 0.008, -7.782], [6.698, 7.858, -7.843], [-0.003, 6.405, -7.786], [6.698, 1.476, -7.842], [4.465, 0.008, -7.782], [2.23, 7.858, -7.843], [4.464, 6.405, -7.786], [2.23, 1.476, -7.842], [0.0, 11.288, -5.585], [6.702, 9.564, -5.585], [0.0, 4.912, -5.585], [6.702, 3.188, -5.585], [4.468, 11.288, -5.585], [2.234, 9.564, -5.585], [4.468, 4.912, -5.585], [2.234, 3.188, -5.585], [0.0, 0.0, -3.351], [6.702, 7.841, -3.351], [0.0, 6.376, -3.351], [6.702, 1.464, -3.351], [4.468, 0.0, -3.351], [2.234, 7.841, -3.351], [4.468, 6.376, -3.351], [2.234, 1.464, -3.351], [0.0, 11.288, -1.117], [6.702, 9.564, -1.117], [0.0, 4.912, -1.117], [6.702, 3.188, -1.117], [4.468, 11.288, -1.117], [2.234, 9.564, -1.117], [4.468, 4.912, -1.117], [2.234, 3.188, -1.117], [0.0, 0.0, 1.117], [6.702, 7.841, 1.117], [0.0, 6.376, 1.117], [6.702, 1.464, 1.117], [4.468, 0.0, 1.117], [2.234, 7.841, 1.117], [4.468, 6.376, 1.117], [2.234, 1.464, 1.117], [0.0, 11.288, 3.351], [6.702, 9.564, 3.351], [0.0, 4.912, 3.351], [6.702, 3.188, 3.351], [4.468, 11.288, 3.351], [2.234, 9.564, 3.351], [4.468, 4.912, 3.351], [2.234, 3.188, 3.351], [0.0, 0.0, 5.585], [6.702, 7.841, 5.585], [0.0, 6.376, 5.585], [6.702, 1.464, 5.585], [4.468, 0.0, 5.585], [2.234, 7.841, 5.585], [4.468, 6.376, 5.585], [2.234, 1.464, 5.585], [-0.032, 11.251, 7.77], [6.675, 9.542, 7.837], [-0.008, 4.843, 7.746], [6.71, 3.081, 7.901], [4.452, 11.27, 7.791], [2.222, 9.559, 7.84], [4.515, 4.852, 7.746], [2.257, 3.196, 7.806], [0.107, 6.449, 9.806], [4.582, 6.453, 9.814], [4.468, 0.017, 9.959], [8.826, -0.013, 9.928], [2.153, 1.478, 10.098], [2.338, 7.846, 10.107], [6.809, 7.857, 10.126], [6.656, 1.542, 10.278], [0.17, 5.039, 12.149], [4.651, 5.017, 12.139], [4.8, 11.224, 12.2], [0.308, 11.315, 12.193], [4.726, 2.175, 12.596], [0.556, 2.235, 12.575], [2.63, 0.141, 12.662], [2.453, 7.638, 12.993], [6.922, 7.619, 13.022], [6.897, 4.48, 13.531], [2.437, 4.469, 13.525], [0.221, 9.21, 13.832], [4.681, 9.17, 13.871], [6.992, 10.959, 14.386], [0.256, 0.208, 14.44], [2.515, 10.88, 14.502], [4.845, 0.151, 14.483], [0.234, 6.45, 14.519], [4.69, 6.421, 14.515], [7.007, 1.909, 14.62], [2.551, 1.918, 14.753], [0.24, 3.565, 15.199], [4.757, 3.568, 15.217], [6.95, 8.483, 15.57], [2.452, 8.394, 15.569], [6.946, 5.549, 15.984], [2.474, 5.517, 15.987], [0.275, 10.581, 16.25], [4.748, 10.578, 16.268], [6.992, 12.608, 16.556], [2.516, 12.605, 16.646], [4.764, 1.434, 16.951], [0.272, 1.442, 16.944], [4.713, 7.848, 16.911], [0.234, 7.842, 16.945], [6.976, 3.071, 17.238], [2.514, 3.055, 17.26], [4.72, 5.153, 17.585], [0.249, 5.141, 17.58], [6.974, 10.175, 17.878], [2.498, 10.144, 17.87], [6.934, 7.27, 18.328], [2.485, 7.265, 18.326], [4.755, 12.03, 18.615], [0.254, 12.03, 18.605], [6.976, 1.002, 19.238], [2.506, 1.006, 19.257], [4.742, 2.888, 19.317], [0.27, 2.887, 19.316], [4.733, 9.243, 19.369], [0.264, 9.246, 19.384], [6.96, 4.753, 19.4], [2.492, 4.754, 19.405], [4.721, 6.462, 20.118], [0.252, 6.461, 20.111], [6.972, 11.235, 20.361], [2.498, 11.233, 20.341], [6.964, 8.289, 20.828], [2.499, 8.284, 20.827], [4.736, 0.622, 21.043], [0.268, 0.62, 21.041], [6.965, 2.698, 21.409], [2.496, 2.705, 21.421], [4.731, 4.234, 21.737], [0.258, 4.235, 21.736], [4.733, 10.707, 21.749], [0.272, 10.707, 21.76], [6.96, 5.808, 22.025], [2.492, 5.804, 22.026], [4.733, 8.074, 22.48], [0.266, 8.072, 22.479]]}, "structure_relaxed_in_r2scan": {"lattice_angstrom": [[8.936, 0.0, 0.0], [0.0, 12.753, 0.0], [2.499, 4.31, 41.596]], "species": ["In", "In", "Pd", "Pd", "Pd", "Pd", "Pd", "Pd", "Pd", "Pd", "In", "In", "In", "In", "Pd", "Pd", "Pd", "Pd", "In", "In", "Pd", "Pd", "Cd", "Cd", "Cd", "Cd", "Te", "Te", "Te", "Te", "Te", "Te", "Zn", "Zn", "Te", "Te", "Zn", "Zn", "Cd", "Cd", "Te", "Te", "Cd", "Cd", "Te", "Te", "Zn", "Te", "Zn", "Te", "Zn", "Te", "Zn", "Te", "Te", "Cd", "Te", "Cd", "Te", "Cd", "Te", "Cd", "Zn", "Te", "Zn", "Te", "Zn", "Te", "Zn", "Te", "Te", "Cd", "Te", "Cd", "Te", "Cd", "Te", "Cd", "Zn", "Te", "Zn", "Te", "Zn", "Te", "Zn", "Te", "Te", "Cd", "Te", "Cd", "Te", "Cd", "Te", "Cd", "Zn", "Te", "Zn", "Te", "Zn", "Te", "Zn", "Te", "Te", "Cd", "Te", "Cd", "Te", "Cd", "Te", "Cd", "Zn", "Zn", "Zn", "Zn", "Te", "Te", "Te", "Te", "Te", "Te", "Te", "Te", "Cd", "Cd", "Pd", "Cd", "Cd", "Pd", "Pd", "Pd", "Pd", "In", "Pd", "In", "Pd", "Pd", "Pd", "In", "In", "Pd", "Pd", "Pd", "Pd", "In", "In", "Pd", "Pd", "Pd", "Pd", "In", "In", "In", "In", "Pd", "Pd", "Pd", "Pd", "In", "In", "Pd", "Pd", "Pd", "Pd", "In", "In", "Pd", "Pd", "Pd", "Pd", "In", "In", "Pd", "Pd", "Pd", "Pd", "In", "In", "Pd", "Pd", "Pd", "Pd", "In", "In", "In", "In", "Pd", "Pd", "Pd", "Pd"], "cartesian_positions_angstrom": [[0.001, 8.684, -18.99], [4.469, 8.69, -18.987], [0.007, 5.703, -18.534], [4.466, 5.702, -18.527], [2.234, 10.566, -18.193], [6.696, 10.567, -18.198], [2.229, 1.461, -17.65], [6.697, 1.46, -17.65], [2.234, 7.697, -17.453], [6.7, 7.701, -17.446], [4.463, 12.358, -17.41], [-0.005, 12.362, -17.407], [-0.002, 3.171, -17.434], [4.466, 3.168, -17.432], [-0.007, 9.568, -16.515], [4.465, 9.564, -16.511], [6.698, 4.463, -16.319], [2.23, 4.47, -16.32], [4.466, 6.839, -16.112], [0.0, 6.84, -16.116], [6.695, 11.978, -15.812], [2.228, 11.983, -15.81], [6.699, 9.185, -15.012], [2.228, 9.187, -15.018], [6.697, 1.958, -15.041], [2.227, 1.964, -15.041], [-0.006, 4.608, -14.39], [4.462, 4.607, -14.389], [4.461, 11.394, -14.34], [-0.006, 11.395, -14.343], [6.697, 7.838, -12.457], [2.229, 7.839, -12.46], [-0.004, 6.353, -12.316], [4.462, 6.353, -12.316], [6.698, 1.466, -12.245], [2.23, 1.466, -12.246], [-0.003, 0.024, -12.024], [4.464, 0.021, -12.026], [6.7, 9.495, -10.162], [2.232, 9.494, -10.164], [4.465, 4.964, -10.034], [-0.002, 4.964, -10.035], [6.699, 3.263, -10.063], [2.231, 3.262, -10.063], [-0.002, 11.207, -9.939], [4.466, 11.207, -9.938], [-0.002, 0.017, -7.787], [6.7, 7.856, -7.838], [-0.002, 6.403, -7.795], [6.7, 1.484, -7.844], [4.466, 0.017, -7.786], [2.232, 7.856, -7.839], [4.465, 6.403, -7.795], [2.232, 1.484, -7.844], [0.0, 11.288, -5.585], [6.702, 9.564, -5.585], [0.0, 4.912, -5.585], [6.702, 3.188, -5.585], [4.468, 11.288, -5.585], [2.234, 9.564, -5.585], [4.468, 4.912, -5.585], [2.234, 3.188, -5.585], [0.0, 0.0, -3.351], [6.702, 7.841, -3.351], [0.0, 6.376, -3.351], [6.702, 1.464, -3.351], [4.468, 0.0, -3.351], [2.234, 7.841, -3.351], [4.468, 6.376, -3.351], [2.234, 1.464, -3.351], [0.0, 11.288, -1.117], [6.702, 9.564, -1.117], [0.0, 4.912, -1.117], [6.702, 3.188, -1.117], [4.468, 11.288, -1.117], [2.234, 9.564, -1.117], [4.468, 4.912, -1.117], [2.234, 3.188, -1.117], [0.0, 0.0, 1.117], [6.702, 7.841, 1.117], [0.0, 6.376, 1.117], [6.702, 1.464, 1.117], [4.468, 0.0, 1.117], [2.234, 7.841, 1.117], [4.468, 6.376, 1.117], [2.234, 1.464, 1.117], [0.0, 11.288, 3.351], [6.702, 9.564, 3.351], [0.0, 4.912, 3.351], [6.702, 3.188, 3.351], [4.468, 11.288, 3.351], [2.234, 9.564, 3.351], [4.468, 4.912, 3.351], [2.234, 3.188, 3.351], [0.0, 0.0, 5.585], [6.702, 7.841, 5.585], [0.0, 6.376, 5.585], [6.702, 1.464, 5.585], [4.468, 0.0, 5.585], [2.234, 7.841, 5.585], [4.468, 6.376, 5.585], [2.234, 1.464, 5.585], [-0.031, 11.241, 7.765], [6.678, 9.531, 7.851], [-0.002, 4.847, 7.753], [6.709, 3.097, 7.906], [4.458, 11.26, 7.786], [2.225, 9.553, 7.852], [4.513, 4.858, 7.754], [2.258, 3.192, 7.836], [0.114, 6.457, 9.82], [4.584, 6.462, 9.83], [4.468, -0.009, 9.965], [8.814, -0.032, 9.934], [2.153, 1.437, 10.09], [2.344, 7.846, 10.119], [6.816, 7.848, 10.135], [6.65, 1.528, 10.244], [0.19, 5.018, 12.178], [4.658, 4.995, 12.161], [4.813, 11.236, 12.216], [0.296, 11.328, 12.219], [4.74, 2.17, 12.593], [0.546, 2.227, 12.575], [2.622, 0.134, 12.659], [2.461, 7.628, 13.024], [6.922, 7.622, 13.055], [6.902, 4.538, 13.544], [2.446, 4.484, 13.544], [0.223, 9.213, 13.878], [4.693, 9.177, 13.922], [6.996, 10.942, 14.41], [0.254, 0.218, 14.453], [2.521, 10.88, 14.516], [4.866, 0.162, 14.483], [0.232, 6.438, 14.525], [4.685, 6.404, 14.517], [7.014, 1.933, 14.613], [2.552, 1.914, 14.743], [0.252, 3.546, 15.216], [4.752, 3.546, 15.23], [6.956, 8.482, 15.616], [2.445, 8.393, 15.603], [6.946, 5.571, 15.978], [2.472, 5.54, 15.976], [0.288, 10.6, 16.286], [4.754, 10.607, 16.302], [6.996, 12.619, 16.579], [2.514, 12.614, 16.682], [4.763, 1.424, 16.948], [0.276, 1.439, 16.945], [4.712, 7.84, 16.896], [0.235, 7.826, 16.947], [6.976, 3.072, 17.22], [2.517, 3.058, 17.236], [4.719, 5.144, 17.589], [0.249, 5.129, 17.588], [6.98, 10.181, 17.877], [2.506, 10.14, 17.868], [6.929, 7.251, 18.323], [2.492, 7.246, 18.32], [4.754, 12.054, 18.638], [0.249, 12.056, 18.626], [6.972, 1.021, 19.235], [2.504, 1.03, 19.257], [4.742, 2.875, 19.308], [0.267, 2.872, 19.308], [4.737, 9.236, 19.321], [0.269, 9.247, 19.339], [6.959, 4.744, 19.378], [2.493, 4.741, 19.383], [4.722, 6.466, 20.116], [0.256, 6.469, 20.106], [6.972, 11.262, 20.343], [2.494, 11.259, 20.316], [6.968, 8.3, 20.792], [2.502, 8.292, 20.792], [4.734, 0.639, 21.076], [0.268, 0.634, 21.072], [6.966, 2.712, 21.389], [2.496, 2.718, 21.406], [4.732, 4.23, 21.715], [0.258, 4.235, 21.713], [4.731, 10.706, 21.692], [0.27, 10.706, 21.71], [6.96, 5.812, 21.973], [2.492, 5.807, 21.975], [4.736, 8.094, 22.451], [0.266, 8.091, 22.449]]}}], "notes_on_the_results": {"notes": ["the search could add or remove atoms at the chemical potentials given, as if from a reservoir, and the interface energy includes what that gained; had the two crystals been their only source, with pure elements left over or the alloy's proportions shifted, the same cells would give 0.79 J/m², or less if those elements reacted in turn"]}, "run_times": ["structure search with the learned potential PET-MAD (189 atoms): 1,408 s on 16 vCPUs (AMD EPYC).", "r²SCAN relaxation in our DFT code (189 atoms): 323 s on 60 vCPUs (AMD EPYC).", "r²SCAN single point in our DFT code (189 atoms): 788 s on 60 vCPUs (AMD EPYC)."]}